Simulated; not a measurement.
{"property": "migration barrier of a dopant or an impurity", "host": "ZrO2", "host_structure": "tetragonal", "guest": "F", "defect": "interstitial F", "charge": 1, "unpaired_electrons": 0, "choice_of_charge": "A rough first look in r²SCAN tried the charges +1 and −1. This one was taken as the lowest of those over part of the gap. It needn't be the stable one at a given Fermi level.", "definition": "The highest point of the lowest path that was found on which the guest can travel without end in at least one direction, counted from the defect's lowest form (a form is a relaxed local minimum), at a fixed charge and spin. As for diffusion in equilibrium, the path needn't pass through that form, though a guest that starts there has to get out of it first. The guest may take a host atom's site while that atom stays beside it (within 3.3 Å for the lowest form, unless the path has a lower one, and about 4.7 Å on the way, or 0.3 Å more in the larger cell). It leaves out the energy to form the defect, and any trapping at others.", "method": "Plane-wave PAW DFT in our DFT code, on the host's r²SCAN lattice, with the supercell fixed and all atoms free. Forms were relaxed from many starts and joined by climbing-image elastic bands, in r²SCAN at 420 eV, in 96 sites with one mean-value k-point. The search then went on from its low forms and hops in 216 sites with the Γ point. In all it took 241 relaxations and 240 bands in r²SCAN. r²SCAN's barrier is from single points on the deciding structures, at 520 eV with one mean-value k-point. HSE06's adds to each of those the change from r²SCAN to HSE06 in the 96-site cell, where both relaxed the forms and the bands. HSE06 had no search of its own. The barrier has no spin polarisation. Single points at 420 eV, with the searches' k-points, then tested the lowest form and the highest saddle against r²SCAN's triplet and, if that lay under 2.5 eV above, against a start with opposite spins. Warnings about magnetism can come from those. A charged cell has a uniform background, and no correction, which would nearly cancel in a barrier. There is no zero-point, thermal, spin–orbit or added dispersion term.", "known_errors": "Against measured barriers of interstitials, r²SCAN missed 13 in covalent semiconductors, mostly silicon, by 0.11 eV on average (at worst 0.75 too low); 5 of H, Li and He in TiO₂, SnO₂ and In₂O₃ by 0.42 eV on average (at worst 1.15 too low); and 10 loosely measured ones, most in nitrides, by 0.43 eV on average (at worst 1.15 too low). HSE06 did about as well. None was of a halogen or in HfO₂, ZrO₂ or Al₂O₃, and a measured barrier can include trapping or be along a harder direction. The search can miss a lower form or path. A second one, with other random starts and twice the effort, moved 3 of 97 barriers by over 0.1 eV. VASP, on the same structures, came within 0.02 eV of 18 r²SCAN barriers of closed-shell defects in hosts with a gap, on average, and 0.11 at worst.", "doubts": ["Some of these results are doubtful; see the notes after them."], "migration_barrier_eV": {"r2SCAN": null, "HSE06": null}, "why_null": {"r2SCAN": "At the smaller cell's saddle, r²SCAN has a state with 2 unpaired electrons 0.12 eV lower, in which an unpaired electron sits on a host atom away from the defect, so the defect doesn't hold this charge there.", "HSE06": "At the smaller cell's saddle, r²SCAN has a state with 2 unpaired electrons 0.12 eV lower, in which an unpaired electron sits on a host atom away from the defect, so the defect doesn't hold this charge there."}, "path": {"about": "Structures and energies here are r²SCAN's as relaxed, before the final single points, and energies count from form A. A letter stands for all of a form's copies by symmetry, and a hop may be taken either way. Up to five of the lowest forms are listed, with those on the path. Other atoms than those named may lie well off their sites.", "forms": {"A": {"r2SCAN_energy_eV": 0.0, "is": "F 0.7 Å from a site of O, with a displaced O atom 2.2 Å from it. Nearest to the guest are 3 Zr at 2.14 to 2.30 Å and 4 O at 2.22 to 2.44 Å."}, "B": {"r2SCAN_energy_eV": 0.22, "is": "F 0.3 Å from a site of O, with a displaced O atom 2.6 Å from it. Nearest to the guest are 2 Zr at 2.17 to 2.19 Å, 1 Zr at 2.46 Å and 6 O at 2.49 to 2.69 Å."}, "C": {"r2SCAN_energy_eV": 0.25, "is": "F on a site of O, with a displaced O atom 2.5 Å from it. Nearest to the guest are 2 Zr at 2.17 to 2.19 Å, 6 O at 2.51 to 2.61 Å and 1 Zr at 2.56 Å."}, "D": {"r2SCAN_energy_eV": 0.37, "is": "F on a site of O, with a displaced O atom 2.5 Å from it. Nearest to the guest are 2 Zr at 2.16 Å, 7 O at 2.47 to 2.64 Å and 2 Zr at 2.62 to 2.63 Å."}, "E": {"r2SCAN_energy_eV": 0.37, "is": "F on a site of O, with a displaced O atom 3.1 Å from it. Nearest to the guest are 2 Zr at 2.14 to 2.21 Å, 5 O at 2.46 to 2.62 Å and 2 Zr at 2.49 to 2.63 Å."}, "F": {"r2SCAN_energy_eV": 0.76, "is": "F 0.5 Å from a site of O, with a displaced O atom 2.5 Å from it. Nearest to the guest are 3 Zr at 2.14 to 2.31 Å and 4 O at 2.43 to 2.49 Å."}, "G": {"r2SCAN_energy_eV": 0.88, "is": "F 0.6 Å from a site of O, with a displaced O atom 3.8 Å from it. Nearest to the guest are 3 Zr at 2.15 to 2.28 Å and 4 O at 2.41 to 2.48 Å."}, "H": {"r2SCAN_energy_eV": 1.18, "is": "F between the sites. Nearest to the guest are 2 Zr at 2.32 Å, 8 O at 2.34 to 2.56 Å and 4 Zr at 2.53 to 2.80 Å."}, "I": {"r2SCAN_energy_eV": 2.52, "is": "F between the sites. Nearest to the guest are 8 O at 2.37 to 2.41 Å, 4 Zr at 2.43 Å and 2 Zr at 2.68 Å."}}, "hops": [{"hop": 1, "between": ["A", "F"], "largest_moves": "O by 0.8 Å and O by 0.8 Å", "r2SCAN_energies_along_it_eV": [0.0, 0.08, 0.5, 0.77, 0.76]}, {"hop": 2, "between": ["G", "F"], "largest_moves": "O by 0.8 Å", "r2SCAN_energies_along_it_eV": [0.88, 1.36, 0.87, 0.8, 0.76]}, {"hop": 3, "between": ["G", "H"], "largest_moves": "O by 1.4 Å and F by 1.3 Å", "r2SCAN_energies_along_it_eV": [0.88, 1.07, 1.4, 1.32, 1.23, 1.18]}, {"hop": 4, "between": ["H", "I"], "largest_moves": "O by 1.1 Å", "r2SCAN_energies_along_it_eV": [1.18, 1.27, 2.26, 2.53, 2.52], "is_the_highest": true}, {"hop": 5, "between": ["A", "A"], "largest_moves": "O by 2.1 Å and F by 1.2 Å", "r2SCAN_energies_along_it_eV": [0.0, 0.26, 0.92, 1.34, 1.49, 0.55, 0.2, 0.07, 0.0]}], "a_sequence_of_hops_that_repeats": [1, 2, 3, 4, 4, 3, 2, 1, 5], "at_the_highest_saddle": "Nearest to the guest are 8 O at 2.36 to 2.43 Å and 6 Zr at 2.36 to 2.67 Å."}, "r2SCAN_as_relaxed_by_sites_in_the_supercell_eV": {"96": 2.56, "216": 2.53, "96, for the larger cell's form and saddle": 2.61}, "structures": {"about": "The cells are the host's r²SCAN ones. The atoms are those within 4.5 Å of the guest, in Å from it, as r²SCAN relaxed them. The saddle needn't lie beside the lowest form.", "space_group": "P4_2/nmc (137)", "conventional_cell_ang": [[3.601, 0.0, 0.0], [0.0, 3.601, 0.0], [0.0, 0.0, 5.227]], "supercell_ang": [[10.803, 0.0, 10.454], [0.0, 10.803, 10.454], [-10.803, 0.0, 10.454]], "lowest_form": ["F 0.00 0.00 0.00", "Zr -0.60 1.91 0.76", "O -1.66 -1.26 -0.77", "Zr -0.51 -1.98 0.90", "Zr 1.29 -0.06 -1.90", "O 1.26 1.79 -0.89", "O 1.22 -1.90 -0.84", "O -0.60 -0.20 2.36", "O 1.20 1.75 1.77", "O -2.16 1.69 -0.86", "O -0.55 0.08 -2.84", "O 1.31 -1.92 1.82", "O 3.00 -0.07 -0.33", "Zr -2.51 0.06 -2.11", "O -2.38 1.68 1.76", "Zr 2.99 1.74 0.71", "O -2.43 -1.94 1.69", "Zr 1.22 -0.07 3.35", "O -2.87 -2.00 -1.00", "Zr 3.04 -1.87 0.69", "O -0.56 3.61 -0.31", "O -0.74 -3.67 -0.31", "O 3.01 -0.04 2.29", "O 1.21 -1.82 -3.46", "Zr -2.41 -0.08 3.34", "O 1.27 1.76 -3.49", "O -0.61 3.49 2.29", "O -4.21 -0.01 -0.35", "Zr 1.24 3.57 -1.91", "O 3.05 -0.08 -2.94", "Zr 1.22 -3.65 -1.91", "O -0.57 -3.62 2.32"], "highest_saddle": ["F 0.00 0.00 0.00", "O -0.05 -2.08 1.11", "O -2.08 0.08 -1.10", "Zr -1.58 1.76 0.04", "O 0.16 2.08 1.11", "O 2.10 -0.09 -1.10", "O -1.76 0.10 1.63", "O 0.07 1.78 -1.61", "O -0.01 -1.79 -1.61", "Zr -1.73 -1.68 -0.07", "O 1.81 -0.06 1.62", "Zr 1.83 1.67 -0.06", "Zr 1.72 -1.79 0.07", "Zr 0.03 -0.02 2.67", "Zr 0.07 -0.01 -2.67", "O -3.52 1.86 0.72", "O -3.48 -1.79 1.05", "O -1.73 0.00 -3.67", "O 0.03 1.78 3.67", "O -1.75 -3.57 -0.96", "O -1.78 3.53 -1.05", "O 0.04 -1.80 3.67", "O 1.86 -0.01 -3.66", "O 1.86 3.54 -0.97", "O 1.84 -3.55 -1.02", "O 3.56 1.79 1.05", "O 3.59 -1.81 1.00", "O -1.76 3.63 1.59", "O -3.60 -1.86 -1.57", "O 1.85 -3.66 1.60", "O 3.71 1.80 -1.58", "Zr -3.56 -0.07 2.63", "Zr 0.05 3.60 -2.62", "Zr 0.05 -3.61 -2.61", "Zr -3.58 -0.11 -2.67", "Zr 3.63 -0.03 2.63", "Zr 0.06 3.63 2.64"]}, "notes_on_the_results": {"doubts": ["With this defect the whole of the smaller supercell can distort from the tetragonal structure, and fall in r²SCAN by 0.9 eV. The barrier is for a host that doesn't, and since the search sets aside any path on which it does, a lower one is likelier than usual.", "At the lowest form or the saddle a carrier is only weakly bound, and spreads over much of the supercell.", "The lowest form's or the saddle's largest moves, in the smaller cell and then in HSE06, add up to over 0.8 Å, so HSE06's value is less sure.", "At the highest saddle the closed shell isn't the lowest electronic state. With opposite spins free to part, and no net moment, a single point is lower in r²SCAN by 0.06 eV; in HSE06, on r²SCAN's structure in the smaller cell, by 0.74 eV. In r²SCAN a state with two unpaired electrons is 0.03 eV lower than the closed shell. The barrier as calculated is the closed shell's, and so may be too high, though another hop, which wasn't tested, could limit its fall.", "In r²SCAN a state with 2 unpaired electrons is lower at the lowest form or the saddle, and no path was calculated in it. So this barrier may be an excited spin's."]}, "warnings_in_any_run_including_those_set_aside": {"cutoff_below_recommended": "The cutoff of 420 eV is below the recommended 500 eV.", "changed_orbitals": "An atom's p, d or f electrons moved to other orbitals or atoms between two SCF runs.", "neb_end_point": "The last end point has a residual force of 0.104 eV/Å, so the barrier from this end point is underestimated.", "barrier_in_doubt": "The path is highest at an end point, so it has no barrier, to the accuracy of force_tolerance.", "lost_moment": "An atom or the cell lost its initial magnetic moment.", "excitonic_instability": "This calculation may have missed a lower-energy state that has a band gap or unpaired electrons.", "gap_may_close": "The band gap may be spurious or overestimated because this calculation uses exact exchange with too few k-points.", "changed_order": "The magnetic order differs from the initial order or from that of an earlier SCF run."}, "run_times": ["a first look at one charge, with several r²SCAN relaxations side by side, in our DFT code (97 atoms): 268 s on 16 vCPUs (AMD EPYC).", "a stretch of the search, which is many r²SCAN relaxations and elastic bands, in our DFT code, 11 runs (97 to 217 atoms): 3,198 to 7,145 s each on 16 vCPUs (AMD EPYC).", "r²SCAN single point, in our DFT code, 2 runs (97 atoms): 23 to 27 s each on 16 vCPUs (AMD EPYC).", "r²SCAN single point, at the higher cutoff and on the finer mesh, in our DFT code, 5 runs (217 atoms): 49 to 80 s each on 16 vCPUs (AMD EPYC).", "relaxations in r²SCAN and then in HSE06, in our DFT code (97 atoms): 96 s on 16 vCPUs (AMD EPYC).", "elastic bands in r²SCAN and then in HSE06, with their ends' relaxations, in our DFT code, 4 runs (97 atoms): 761 to 2,103 s each on 16 vCPUs (AMD EPYC).", "HSE06 single point, in our DFT code (97 atoms): 66 s on 16 vCPUs (AMD EPYC).", "r²SCAN single points that test a closed shell against spin-polarised states, in our DFT code (217 atoms): 204 s on 16 vCPUs (AMD EPYC).", "r²SCAN and HSE06 single points that test a closed shell against spin-polarised states, in our DFT code, 2 runs (97 atoms): 323 to 336 s each on 16 vCPUs (AMD EPYC)."]}